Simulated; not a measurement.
{"series": "Loss of Br from MHBr2 as a radical, in the gas", "what_changes": "the central atom, M", "about": "These values are gathered from the members' own records, and the series may have further members that aren't given here. A pair of members is compared in the methods that have both. The methods disagree on it if two put it in opposite orders, each by more than any stated margin, and it's otherwise too close to tell if one is within that margin. Signs are counted likewise. A percentage is null where the mean size is within the margin. Agreement between methods doesn't show that they're right.", "quantities": [{"quantity": "the reaction's enthalpy at 298 K, in kJ/mol", "methods_and_checks": ["Single points, in Gaussian bases, on PBE0-D3(BJ) structures, with shared vibrational and spin–orbit terms. CCSD(T) is in a triple-zeta basis, with MP2's correction to quadruple zeta. A member may never have been made. The check that follows covers only the members that are marked as within it. On 36 measured main-group bond enthalpies (nearly all to H, halogens or alkyls, and none of them to Ga or In), ωB97M-V is off by a mean of 10 kJ/mol (3.1%), and passes the marks that were set beforehand."], "members": [{"member": "BHBr2", "ωB97M-V": 427.5, "PBE0-D3(BJ)": 425.1, "r²SCAN-D4": 419.2, "ωB97M(2)": 432.1, "CCSD(T)": 427.2}, {"member": "AlHBr2", "ωB97M-V": 418.4, "PBE0-D3(BJ)": 409.7, "r²SCAN-D4": 413.8, "ωB97M(2)": 422.6, "CCSD(T)": 421.6}, {"member": "GaHBr2", "ωB97M-V": 352.5, "PBE0-D3(BJ)": 357.9, "r²SCAN-D4": 358.9, "ωB97M(2)": 365.6, "CCSD(T)": 366.6}, {"member": "InHBr2", "ωB97M-V": 326.6, "PBE0-D3(BJ)": 327.7, "r²SCAN-D4": 327.5, "ωB97M(2)": 335.1, "CCSD(T)": 331.4}, {"member": "NHBr2", "ωB97M-V": 155.7, "PBE0-D3(BJ)": 156.9, "r²SCAN-D4": 151.7, "ωB97M(2)": 164.4, "CCSD(T)": 161.0}], "agreement": {"margin": 4.0, "all methods": {"on_each_member's_sign": {"agree": 5, "disagree": 0}, "on_each_pair's_order": {"agree": 10, "disagree": 0}}, "PBE0-D3(BJ) against ωB97M-V": {"on_each_member's_sign": {"agree": 5, "disagree": 0}, "on_each_pair's_order": {"agree": 10, "disagree": 0}, "mean_difference": -0.68, "mean_absolute_difference_as_percent_of_the_mean_size": 1.1, "mean_absolute_difference_in_changes_between_members_as_percent_of_their_mean_size": 5.0}, "r²SCAN-D4 against ωB97M-V": {"on_each_member's_sign": {"agree": 5, "disagree": 0}, "on_each_pair's_order": {"agree": 10, "disagree": 0}, "mean_difference": -1.92, "mean_absolute_difference_as_percent_of_the_mean_size": 1.4, "mean_absolute_difference_in_changes_between_members_as_percent_of_their_mean_size": 5.5}, "ωB97M(2) against ωB97M-V": {"on_each_member's_sign": {"agree": 5, "disagree": 0}, "on_each_pair's_order": {"agree": 10, "disagree": 0}, "mean_difference": 7.82, "mean_absolute_difference_as_percent_of_the_mean_size": 2.3, "mean_absolute_difference_in_changes_between_members_as_percent_of_their_mean_size": 3.4}, "CCSD(T) against ωB97M-V": {"on_each_member's_sign": {"agree": 5, "disagree": 0}, "on_each_pair's_order": {"agree": 10, "disagree": 0}, "mean_difference": 5.42, "mean_absolute_difference_as_percent_of_the_mean_size": 1.6, "mean_absolute_difference_in_changes_between_members_as_percent_of_their_mean_size": 4.9}}}, {"quantity": "the length of the bond that breaks, in Å", "methods_and_checks": ["Relaxed in PBE0-D3(BJ), in the DFT code. On 33 measured gas-phase bond lengths, PBE0-D3(BJ) is off by a mean of 0.009 Å (0.5%), and passes the marks that were set beforehand."], "members": [{"member": "BHBr2", "PBE0-D3(BJ)": 1.889}, {"member": "AlHBr2", "PBE0-D3(BJ)": 2.237}, {"member": "GaHBr2", "PBE0-D3(BJ)": 2.264}, {"member": "InHBr2", "PBE0-D3(BJ)": 2.452}, {"member": "NHBr2", "PBE0-D3(BJ)": 1.892}]}]}